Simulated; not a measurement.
{"material": "amorphous Ge₁₆Se₈₄", "nominal_atomic_percent": {"Ge": 16.0, "Se": 84.0}, "how_its_cells_were_made": "A learned potential (a NEP) cooled 6 melts of about 100 atoms (starting temperature 1200 K) at 0.7 K/ps, under 0.3 GPa, and another, PET-MAD, annealed them. VASP, in r²SCAN+rVV10 without spin, then relaxed each glass's atoms and volume at 0 K. The melts were cooled under a load, which was chosen to bring six trial glasses near their measured densities. So fast a quench leaves more disorder than a real glass has, and the composition may really crystallise or unmix.", "cell": "Number 3 of 6. One cell's values scatter about the glass's.", "atoms_in_the_cell": {"Ge": 16, "Se": 84}, "structure": {"method": "A learned potential's quench, last relaxed in r²SCAN+rVV10 by our DFT code.", "cubic_cell_side_angstrom": 14.518, "positions_angstrom": {"Ge": [[11.23, 2.22, 4.45], [9.79, 13.77, 5.58], [14.4, 7.81, 0.38], [9.31, 3.98, 14.41], [7.8, 11.02, 5.56], [3.8, 12.21, 11.64], [8.66, 9.6, 12.58], [10.79, 6.88, 8.69], [11.53, 6.06, 1.57], [13.19, 9.56, 9.3], [5.88, 8.19, 6.69], [2.1, 1.14, 0.51], [4.41, 1.54, 8.34], [11.53, 3.34, 9.69], [9.76, 12.51, 14.13], [1.14, 10.99, 10.5]], "Se": [[1.15, 5.02, 13.11], [5.43, 7.18, 1.03], [6.22, 4.32, 12.25], [2.22, 13.3, 0.14], [11.27, 0.87, 6.44], [9.41, 6.85, 2.24], [2.03, 13.22, 10.38], [3.62, 6.32, 4.09], [13.86, 0.25, 3.34], [9.04, 7.4, 11.75], [12.22, 7.3, 14.19], [12.22, 14.3, 9.47], [13.31, 3.01, 8.16], [10.63, 1.24, 10.46], [9.38, 10.94, 10.73], [12.62, 8.98, 6.17], [6.96, 5.78, 4.37], [6.41, 9.35, 0.99], [8.47, 6.25, 0.18], [5.1, 14.27, 5.29], [8.44, 12.65, 7.17], [0.79, 4.78, 10.77], [10.37, 4.4, 4.85], [11.99, 4.37, 11.79], [12.71, 7.32, 9.99], [0.34, 10.14, 0.63], [7.44, 2.61, 0.52], [13.73, 0.73, 12.88], [7.93, 13.41, 0.87], [11.37, 3.75, 0.99], [8.24, 0.38, 4.2], [1.69, 12.51, 4.7], [5.97, 5.82, 6.6], [3.5, 4.23, 0.4], [13.72, 10.65, 2.61], [0.91, 9.78, 8.47], [8.13, 8.89, 6.5], [9.84, 4.68, 8.7], [5.08, 2.1, 5.25], [6.28, 2.48, 7.24], [9.62, 4.07, 12.05], [5.55, 11.3, 4.86], [2.41, 2.84, 8.36], [11.61, 13.49, 0.75], [6.86, 2.49, 10.89], [13.44, 13.14, 13.86], [14.42, 13.79, 5.45], [2.52, 1.83, 2.8], [10.06, 10.19, 14.4], [3.78, 13.99, 7.26], [13.43, 10.85, 11.29], [4.84, 11.1, 8.46], [4.84, 9.01, 4.69], [11.74, 10.53, 7.69], [2.79, 10.07, 11.94], [4.39, 3.22, 2.32], [12.97, 6.28, 3.42], [4.93, 1.15, 10.62], [4.29, 5.37, 9.35], [14.39, 1.96, 0.25], [14.13, 1.14, 9.37], [11.03, 12.11, 4.43], [3.62, 2.27, 13.59], [0.46, 6.32, 2.16], [7.52, 0.62, 13.79], [0.72, 10.38, 4.37], [2.26, 7.14, 5.79], [8.88, 8.15, 9.45], [3.23, 7.35, 1.9], [9.96, 1.1, 2.76], [2.19, 6.37, 9.83], [11.2, 7.08, 6.36], [5.84, 11.92, 10.41], [6.36, 10.0, 13.24], [4.76, 8.72, 8.73], [5.95, 6.16, 10.8], [4.37, 13.24, 13.7], [8.09, 3.8, 4.32], [0.72, 5.32, 6.08], [1.96, 3.39, 6.05], [9.22, 13.04, 11.86], [13.51, 2.52, 3.81], [9.1, 11.11, 3.55], [1.49, 7.34, 13.22]]}}, "density": {"method": "The volume that VASP's r²SCAN+rVV10 gave after the learned potential's quench.", "known_error": "It was about 4% under the measured density in 32 chalcogenide glasses and films.", "g_per_cm3": 4.23}, "thermal_conductivity": {"method": "Calculated by the harmonic theory of Allen and Feldman, in r²SCAN+rVV10 without spin, by our plane-wave PAW DFT code. That relaxed the cell's atoms again at its volume, to 0.003 eV/Å, and found its force constants by perturbation theory, at 300 eV and Γ. They were interpolated to 4×4×4 wavevectors, with the long-ranged forces of the Born charges. A mode's diffusivity sums its couplings to the others by the heat flux, and we gave that sum's delta function a Gaussian's standard deviation of 0.37 meV, which is four spacings of the lower half of the modes. The modes have Bose–Einstein statistics, and the structure is frozen at every temperature. Anharmonicity, the long free paths of sound waves, any electrons' heat and a film's interfaces are left out.", "known_error": "It usually reads low, and it failed its check on changes. For about 35 chalcogenide glasses and films at room temperature, it gave a median of about 0.75 of the measured value, and 0.6 to 1.15 for eight in ten. Most bulk selenides read about 0.7, as did Ge₂Sb₂Te₅, the best-measured film, while one laboratory's films and two Te-rich glasses mostly read high. It followed the changes among bulk Ge–Ga–Se glasses, but among like tellurides it did worse than assuming none. Other temperatures are unchecked, and many such glasses soften or crystallise below 600 K.", "at_300_k_w_per_m_k": 0.123, "along_x_y_and_z_at_300_k_w_per_m_k": [0.115, 0.144, 0.108], "by_temperature_w_per_m_k": {"100 K": 0.112, "150 K": 0.118, "200 K": 0.121, "250 K": 0.122, "300 K": 0.123, "400 K": 0.123, "500 K": 0.124, "600 K": 0.124}}, "dielectric_response": {"method": "Perturbation theory in r²SCAN+rVV10 by our DFT code, on one shifted k-point, with the ions' part from the harmonic modes at Γ. One soft mode can dominate that part in a cell.", "known_error": "These weren't checked against measurements, and defect levels in a quenched cell's gap can inflate them. In 99 chalcogenide cells the electronic constant was a median 6% above that of a method in VASP, and the static one 9%.", "electronic_dielectric_constant": 6.92, "static_dielectric_constant": 8.58, "mean_born_charges_e": {"Ge": 2.33, "Se": -0.44}}, "run_times": ["r²SCAN+rVV10 relaxation, perturbation theory with a field and Allen–Feldman sums in our DFT code (100 atoms): 1,030 s on 16 vCPUs (AMD EPYC)."]}